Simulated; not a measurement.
{"formula": "WCl4", "space_group": "Immm", "property": "relaxed structure and ground state", "method": {"name": "RPBE", "program": "dft", "in_general": "The crystal is relaxed with density functional theory in a plane-wave PAW code, using RPBE, a GGA functional, with spin. DFT starts from a learned potential's guess (PET-MAD or PET-OMat) where that lies near the starting structure, and from the starting structure too where the guess goes far. A few collinear magnetic orders are tried wherever a moment survives, and the relaxation keeps the starting symmetry unless such an order lowers it. All this is at 0 K, for perfectly ordered crystals, without zero-point energy, spin–orbit coupling, a Hubbard U or long-range dispersion forces."}, "caution": "Some of these results are doubtful; see the notes after them.", "structure": {"cell": {"a": 6.591, "b": 9.241, "c": 11.237}, "sites": [["W", "4e", 0.2033, 0, 0], ["Cl", "4i", 0, 0, 0.1761], ["Cl", "4j", 0.5, 0, 0.1467], ["Cl", "8n", 0.2373, 0.2488, 0]], "relaxed_in": "RPBE", "starting_structure": "a calculated one from the Materials Project", "before_relaxation": {"space_group": "C2/m", "cell": {"a": 12.186, "b": 6.467, "c": 8.289, "beta": 130.82}, "sites": [["W", "4g", 0, 0.2036, 0], ["Cl", "4i", 0.212, 0, 0.1833], ["Cl", "4i", 0.3233, 0, 0.8472], ["Cl", "8j", 0.0216, 0.2383, 0.295]]}}, "values": {"volume_Å3_per_atom": 34.22, "density_g_per_cm3": 3.16, "formation_energy_eV_per_atom": -0.813, "band_gap_eV": 0.38, "least_direct_gap_eV": 0.43, "magnetic_order": "none"}, "notes_on_the_results": {"notes": ["Relaxed WCl₄: space group Immm, 10 atoms in the primitive cell, 34.22 Å³ per atom, 3.16 g/cm³", "The crystal began in space group C2/m with 10 atoms in the primitive cell, and ended within 0.03 Å of this higher symmetry.", "Neighbours: W has 6 Cl (2 at 2.31, 2 at 2.39 and 2 at 2.56 Å) and 1 W at 2.68 Å [WCl₆ octahedron, uneven bonds, angles 80 to 112°]. Cl1 has 2 W at 2.39 Å (68° apart). Cl2 has 2 W at 2.56 Å (100° apart). Cl3 has 1 W at 2.31 Å.", "The strongest bonds, judged by their lengths, form chains, and the shortest contact between those is Cl–Cl at 4.64 Å.", "DFT ends in this structure from a learned potential's guess, which lay near the starting structure.", "Formation energy: −0.813 eV per atom, from bcc W (space group Im-3m) and Cl₂ molecules.", "Magnetism: no moments. No lower state came from starting with parallel or opposed spins.", "Band gap (RPBE): 0.38 eV, indirect, from a point near k = (0.58, 0, 0.02) to the zone-boundary point k = (0, 0.5, 0.5). The least direct gap is 0.43 eV, at a point near k = (0.66, 0.01, 0.01). Here k is in the reciprocal axes of the conventional cell."], "on_the_method": {"caveats": ["Its layers, chains or molecules are all but unbound in this functional, so its volume probably depends on where the relaxation stopped."]}}, "run_times": {"this_calculation": ["RPBE single point, 5 runs (10 atoms): from 5 s (36 k-points, light settings) to 16 s (45 k-points, spin-polarised) on 4 vCPUs (AMD EPYC), summing to 53 s.", "RPBE relaxation, 2 runs (10 atoms): 7 s (135 k-points, 2 steps) and 39 s (100 k-points, 13 steps) on 16 vCPUs.", "RPBE relaxation (10 atoms, 60 k-points, 2 steps): 11 s on 4 vCPUs (AMD EPYC).", "RPBE single point with band energies (10 atoms, 75 k-points, bands at 117 k-points): 7 s on 16 vCPUs (AMD EPYC).", "RPBE single point with band energies, 2 runs (10 atoms, 75 k-points): 11 s (bands at 15 k-points) and 13 s (bands at 37 k-points) on 4 vCPUs (AMD EPYC).", "Together these used 20 vCPU-minutes."]}}